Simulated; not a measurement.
{"formula": "YSc3Se6", "space_group": "P2_1/m", "property": "point defect", "of": {"defect": "Y on Sc's site", "site": ["Sc", "2e", 0.7058, 0.25, 0.9802]}, "method": {"name": "HSE06 supercell at one k-point, with the atoms held where r²SCAN left them after a search in PBEsol, and corrected for its size", "program": "VASP 6.6.1, with our DFT code for the band gap and the permittivities, and pydefect 0.10.1 for the correction"}, "notes": ["VASP then ran HSE06 on one of the defect's structures and on the perfect cell, with the atoms held. Those are the states that were stable in r²SCAN or might become so, and the hybrid hasn't tested any other charge. The valence-band top is the perfect cell's highest level, moved by r²SCAN's step from its k-point to the true top, and the gap of 1.2 eV is HSE06's by our DFT code.", "An electron that might trap itself beside it wasn't sought. Only the nearest neighbours are listed, so longer bonds may be left out."], "values": {"host_band_gap_eV": 1.17, "stable_charges": [0], "transition_levels": []}, "structure": {"cell": {"a": 11.561, "b": 3.909, "c": 11.381, "beta": 112.37}, "sites": [["Y", "2e", 0.0491, 0.25, 0.2056], ["Sc", "2e", 0.1662, 0.25, 0.5957], ["Sc", "2e", 0.437, 0.25, 0.338], ["Sc", "2e", 0.7058, 0.25, 0.9802], ["Se", "2e", 0.1064, 0.25, 0.9684], ["Se", "2e", 0.3923, 0.25, 0.5616], ["Se", "2e", 0.4534, 0.25, 0.113], ["Se", "2e", 0.7418, 0.25, 0.757], ["Se", "2e", 0.7911, 0.25, 0.2385], ["Se", "2e", 0.9264, 0.25, 0.5878]], "relaxed_in": "r²SCAN", "starting_structure": "a calculated one from the Alexandria database"}, "ground_state": {"method": "r²SCAN", "program": "our DFT code", "energy_above_hull_meV_per_atom": 38, "magnetic_order": "none"}, "notes_on_the_results": {"notes": ["Charges from +2 to −2 were calculated, in a supercell of 60 atoms whose images lie 11.4 Å apart. There, at one mean-value k-point, away from Γ, VASP relaxed 19 defect structures with PBEsol, and then, with r²SCAN, the best at each charge that the defect held. A relaxation stops, often at its first step in the second functional, once it is predicted to gain under 4 meV more in the first or 8 meV in the second, and that gain is counted. One that runs out of steps may have up to 50 meV left. The size correction (after Kumagai and Oba) uses a static permittivity of 18 to 22 by axis. Of three sites it is on the one that is lowest at a charge of 0, by 0.04 and 0.05 eV in PBEsol. Its other charges were started only there, and on another site its levels may differ.", "The defect is neutral at every Fermi level, with no level found in the gap. No positive state was found to be stable in the gap. No negative state was found to be stable in the gap.", "Counting from the valence-band top, the study from r²SCAN's energies, in the same gap, has no level in the gap.", "At a charge of 0, it has 7 Se at 2.74 to 3.34 Å, where Sc had 6 Se at 2.62 to 2.81 Å, and lies 0.3 Å off the site.", "The remaining notes are on the crystal's structure and ground state.", "At its size, the gap in r²SCAN is typically 20 to 40% too narrow, by our tests, and can be under half the real one."], "on_the_method": {"known_error": "This sort of defect wasn't checked systematically, but donors' levels deeper than 0.1 eV were 0.3 eV from measured ones on average, and anion vacancies' 0.5 eV."}}, "run_times": {"this_property": ["Our DFT code, r²SCAN single point (20 atoms, 24 k-points): 44 s on 4 vCPUs (Intel Xeon).", "Our DFT code, HSE06 single point (20 atoms, 48 k-points): 3.9 min on 32 vCPUs (Intel Xeon).", "Our DFT code, r²SCAN single point with band energies (20 atoms, 48 k-points, bands at 4 k-points): 11 s on 16 vCPUs (AMD EPYC).", "Our DFT code, r²SCAN DFPT Γ-point phonons, permittivity and Born charges with their ground state (20 atoms, 90 k-points, further k-points of its own for the field's response): 5.5 min on 16 vCPUs (AMD EPYC).", "pydefect, finite-size charge corrections, 14 runs: 2 to 3 s each on 4 vCPUs (Intel Xeon), summing to 29 s.", "Its runs, timed or not, include those on the perfect crystal, and the semilocal search for the defect's structures."]}}